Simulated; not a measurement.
{"formula": "FeSi2", "space_group": "Cmce", "property": "relaxed structure and ground state", "method": {"name": "vdW-DF2", "program": "VASP 6.6.1", "in_general": "The crystal is relaxed with density functional theory in VASP, a plane-wave PAW code, using vdW-DF2, a nonlocal van der Waals functional, with spin. DFT starts from a learned potential's guess (PET-MAD or PET-OMat) where that lies near the starting structure, and from the starting structure too where the guess goes far. A few collinear magnetic orders are tried wherever a moment survives, and the relaxation keeps the starting symmetry unless such an order lowers it. All this is at 0 K, for perfectly ordered crystals, without zero-point energy, spin–orbit coupling or a Hubbard U. VASP gives the energies, forces and stresses, and our own optimiser moves the atoms and the cell, with the stress corrected for the finite cutoff."}, "values": {"volume_Å3_per_atom": 13.27, "density_g_per_cm3": 4.67, "formation_energy_eV_per_atom": -0.077, "band_gap_eV": 0.44, "least_direct_gap_eV": 0.47, "magnetic_order": "none"}, "structure": {"cell": {"a": 10.126, "b": 7.887, "c": 7.978}, "sites": [["Fe", "8d", 0.2186, 0, 0], ["Fe", "8f", 0, 0.1952, 0.1891], ["Si", "16g", 0.1268, 0.0427, 0.7291], ["Si", "16g", 0.1271, 0.2271, 0.4529]], "relaxed_in": "vdW-DF2", "starting_structure": "a measured one from the Crystallography Open Database", "before_relaxation": {"space_group": "Cmce", "cell": {"a": 9.863, "b": 7.791, "c": 7.833}, "sites": [["Fe", "8d", 0.2146, 0, 0], ["Fe", "8f", 0, 0.1914, 0.1851], ["Si", "16g", 0.1273, 0.045, 0.7261], ["Si", "16g", 0.1282, 0.2254, 0.4488]]}}, "measured": ["Measured at an unlisted temperature: a = 9.863 Å, b = 7.791 Å and c = 7.833 Å (Dusausoy et al., Acta Crystallographica B 27, 1209, 1971; COD 2106045). The relaxed volume is 5.9% larger. In the measured cell, the relaxed fractional coordinates put every atom within 0.05 Å of its measured place."], "notes_on_the_results": {"notes": ["Relaxed FeSi₂: space group Cmce, 24 atoms in the primitive cell, 13.27 Å³ per atom, 4.67 g/cm³", "Neighbours: Fe1 has 8 Si at 2.37 to 2.43 Å [distorted cube]. Fe2 has 8 Si at 2.36 to 2.48 Å [distorted cube]. Si1 has 4 Fe at 2.37 to 2.45 Å and 5 Si at 2.52 to 2.64 Å. Si2 has 4 Fe at 2.36 to 2.48 Å and 5 Si at 2.55 to 2.64 Å. The shortest Fe–Fe distance is 3.09 Å.", "Formation energy: −0.077 eV per atom, from ferromagnetic bcc Fe (space group Im-3m) and Si (space group Fd-3m).", "Magnetism: no moments. No lower state came from starting with parallel or opposed spins.", "Band gap (vdW-DF2): 0.44 eV, indirect, from the zone-boundary point k = (1, 0, 0) to a point near k = (0, 0, 0.15). The least direct gap is 0.47 eV, at the zone-boundary point k = (1, 0, 0). Here k is in the reciprocal axes of the conventional cell."]}, "run_times": {"this_calculation": ["VASP, vdW-DF2 single point, 8 runs (24 atoms): from 95 s (16 k-points, spin-polarised, light settings) to 3.9 min (60 k-points, spin-polarised, light settings) on 32 vCPUs, summing to 22 min.", "The learned potential PET-OMat, finite-difference Hessian to precondition DFT's relaxation (24 atoms): 10 s on 4 vCPUs (AMD EPYC).", "VASP, vdW-DF2 relaxation (24 atoms, 32 k-points, 5 steps): 6.0 min on 32 vCPUs (AMD EPYC).", "VASP, vdW-DF2 single point with band energies (24 atoms, 60 k-points, bands at 118 k-points): 10 min on 32 vCPUs (AMD EPYC).", "Together these used 20 vCPU-hours."]}}